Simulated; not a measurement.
{"what": "Modifying a surface, as before an etch: N replaced by 3 F, on a rearranged form of amorphous Si₃N₄ with F and NH", "coverage": "2 exchanges in the cell, which is 1.7 per nm²", "series": "The coverage changes, through 1, 2, 3, 4 and 6 in the cell.", "method": "Plane-wave PAW DFT in our DFT code, with a smooth cutoff centred on 570 eV, a Γ-centred 2×2 mesh, a dipole correction, and Gaussian smearing of 0.02 eV, extrapolated to zero. Slabs and gases were relaxed in r²SCAN+rVV10. RPBE, rev-vdW-DF2 and HSE06 are single points on the r²SCAN+rVV10 structures and lattice, and of those only rev-vdW-DF2 has dispersion. The cell keeps the untreated lattice, so a modified layer can be strained. Energies have no zero-point, thermal or spin–orbit terms, and none is a barrier. Each slab's energy had a search for lower electronic states, spin-polarised ones included (a lighter one in HSE06). Each gas is the lowest of a few shapes, in each functional's own lowest spin, which needn't be the measured ground state.", "starting_surface": "F₅H₁₈N₄₁Si₃₁, over 116.4 Å². The slab was cut from a glass that learned NEP potentials quenched from the melt, and that r²SCAN+rVV10 relaxed to zero stress. Its lower part is held, and the cut bonds there are capped with H. The learned PET-MAD-S 1.6 annealed both the glass and the slab's top, and r²SCAN+rVV10 then chose among several forms. This is one patch of 1.2 nm² of one glass, whose sites differ from each other and from other patches'. Its top has tetrahedra that share an edge, which may be unusually reactive. All that, and any count in its name, describes the surface as it was first made. A further search with nothing added, on learned potentials and then in DFT, found a rearranged form, which is the start here. Its energy against the first, in eV a cell, is -1.71 in r²SCAN+rVV10, -2.03 in RPBE and -1.61 in rev-vdW-DF2. Back bonds broken: 8 Si–N. New ones: 8 Si–N. Pairs of tetrahedra that share an edge, which may be unusually reactive: 7, against 5 at first. Some H has gone into the slab, down to 1.8 Å under the first form's top cation. Atoms other than H, N, O, S and halogens that lie over 1.2 Å from the first places that they best match: 5 Si (up to 2.2 Å; 1 lifted, by up to 1.9). A real surface needn't have this form.", "search": "Basin hopping with short anneals, on the learned potentials PET-MAD-XS and PET-MAD-S (1.6), which have no spin, tried 4,944 structures, with the added atoms on the surface, in its bonds and beneath it. From the lowest, 200 more were tried on another learned potential. The lowest from a search that began on the surface as it was first made was a start and a candidate too. The lowest structures at a neighbouring coverage (after a further search) were also tried here, first on a learned potential. The surface's own atoms could move, but none was added or lost beyond the exchange, which fixes only the net composition. A structure didn't count if a molecule had come off, if two like added atoms had bonded, if one lay among the held atoms, or if it stood over 6 Å above the starting top. DFT calculated 18 of them and relaxed 4, with PET-MAD-S choosing the optimiser's steps. The lowest in this cell needn't be the real surface's form, nor one that it can reach.", "known_errors": "This surface's values haven't been checked against measurements. On elemental metals, r²SCAN+rVV10 overbound 14 measured adatoms by a mean 12% of their bonds (0.41 eV), and RPBE erred by 5%. Against nine measured enthalpies of reactions among main-group gases, the bare electronic energies were off by a mean 2% (0.16 eV) in r²SCAN+rVV10, 8% in RPBE, 5% in rev-vdW-DF2 and 2% in HSE06. Against four of tungsten's fluorides, which also lack spin–orbit coupling, r²SCAN+rVV10 overbound by a mean 7% (0.9 eV). Removal energies haven't been checked against measurements, and aren't etch rates. They can jump by several eV between coverages, with how well the hole heals. Of about 1,600 whose remaining atoms another calculation also reached, a fifth were over 10% lower with the rest in its lowest known form. RPBE's removal energies can be far below the others'. In one test each on Si, TiN and HfO₂, relaxing the slabs in RPBE at its own volume raised them by 1, 5 and 19% (up to 0.65 eV), which closed under a fifth of that difference. A second search, twice as hard and from another seed, ended over 0.05 eV a cell above or below the first in 3 of 78 plain overlayers, and in 33 of 76 rebuilt layers. Those 33 differed by a median 3% of the mean reaction energy (0.04 eV), and four by over 10%. On the same structures and one k-point, VASP differed from our DFT code by a mean 0.7% in both 173 reaction energies (0.01 eV) and 100 removal energies (0.03 eV). Lower structures can still have been missed. A rebuilt layer's shift of levels depends on the structure that its search ended in, which all the methods share. In 76 such layers a second search moved it by a mean 22% (0.24 eV) in r²SCAN+rVV10, and by up to 2 eV, with a change of sign. It moved 78 plain overlayers' shifts by a mean 4%, and seven of those by 0.05 to 0.5 eV.", "lowest_structure_in_r²SCAN+rVV10": "Back bonds broken in the cell, besides those of the atoms that were exchanged: 1. Added atoms that lie beneath a neighbour: 0. Atoms other than H, N, O, S and halogens that lie over 1.2 Å from the starting places that they best match: 1 Si (up to 2.0 Å).", "reaction_energies_eV (negative is downhill)": [{"reaction": "N(surface) + 3 HF(g) → 3 F(surface) + NH₃(g)", "mean_from_the_starting_surface": {"r²SCAN+rVV10": -4.76, "RPBE": -3.79, "rev-vdW-DF2": -4.21, "HSE06": -4.28}, "methods_on_its_sign": "they agree", "mean_from_1_to_2_in_the_cell": {"r²SCAN+rVV10": -4.55, "RPBE": -3.84, "rev-vdW-DF2": -4.03, "HSE06": -4.22}}, {"reaction": "N(surface) + 3/2 F₂(g) → 3 F(surface) + 1/2 N₂(g)", "mean_from_the_starting_surface": {"r²SCAN+rVV10": -12.2, "RPBE": -11.08, "rev-vdW-DF2": -11.5, "HSE06": -11.9}, "methods_on_its_sign": "they agree"}], "taking_off_an_atom": {"about": "The energy to take one atom of the surface into the gas, alone or with ligands from within 5 Å. PET-MAD-S ranked up to 12 unlike atoms that have enough within that reach, mostly with only their own and the nearest others, and DFT relaxed what the easiest of those left behind. That had no further search, so each value is an upper bound on its reaction's energy in this cell. A lone atom was taken from a modified site. Bonds and moves are net changes, since a like atom can drop into the hole. Only these products were tried.", "from_this_surface": [{"leaves_as": "SiF₄(g)", "its_unpaired_electrons_in_r²SCAN+rVV10": 0, "energy_eV": {"r²SCAN+rVV10": 4.83, "RPBE": 3.21, "rev-vdW-DF2": 4.23, "HSE06": 4.22}, "methods_on_the_sign": "they agree", "bonds_cut": {"Si–N": 2, "Si–F": 2}, "net_bonds_gained_by_the_rest": {"Si–N": 1}, "its_ligands": "It had 2 of its 4 ligands, and took 2 from other atoms.", "atoms_tried": 6, "largest_move_of_the_rest_Å": 1.73, "with_the_rest_in_its_lowest_known_form": {"about": "Another calculation reached a lower structure of the remaining atoms, by taking SiF₄ off the surface with N replaced by 3 F (2 in the cell), in another structure of that surface. Getting there from this one may take several hops, which weren't calculated.", "energy_eV": {"r²SCAN+rVV10": 4.17, "RPBE": 2.55, "rev-vdW-DF2": 3.51, "HSE06": 3.5}}}]}, "the_modified_layer": {"about": "All in r²SCAN+rVV10, as means over each group. For the surface's own atoms, two numbers are the values before and after the modification. Bonds are judged by distance. A back bond joins two of the starting surface's atoms, other than H and terminal groups, and counts as broken once it's 25% longer or another atom has gone into it. ICOHP (more negative for a stronger covalent bond, and not a bond energy) and the bond order ICOBI come from our DFT code's own, still provisional projection, and compare only between bonds of the same elements. Bader's charges are left out where their basins are in doubt. Löwdin's depend on the projection, and show only trends.", "added_atoms": [{"atoms": "6 F, bonded to 1 Si", "height_over_those_Å": 0.62, "Bader_charge_e": -0.88, "Löwdin_charge_e": -0.47, "F–Si": {"length_Å": 1.589, "ICOHP_eV": -8.79, "ICOBI": 0.65}}], "lowest_and_highest_added_atom_over_the_starting_top_Å": [-3.47, 0.04], "mean_distance_to_the_nearest_like_added_atom_Å": {"F": 3.18}, "the_surface's_atoms": [{"atoms": "6 Si, bonded to 1 F of the added atoms", "rise_Å": 0.41, "Bader_charge_e": [3.2, 3.28], "change_of_Löwdin_charge_e": 0.17, "back_bonds_an_atom": {"before": 3.5, "kept": 2.5, "broken": 0.2, "lost_in_the_exchange": 0.8}, "kept_back_bonds": {"to": "N", "length_Å": [1.749, 1.714], "ICOHP_eV": [-7.88, -8.35], "ICOBI": [0.781, 0.8]}}], "broken_back_bonds_in_the_cell": 1}, "levels_eV": {"about": "The edges are the highest filled and lowest empty levels on the mesh, from the vacuum over the top face. The whole slab's are often states of its untreated back, so the upper half's take only levels with a third or more of their weight above about the starting slab's middle, and can jump by 1 eV or more as a level crosses that share. They are a thin slab's, which may be surface states, and aren't the bulk's ionisation energy or electron affinity.", "edges": {"r²SCAN+rVV10": {"before": {"whole_slab": [-6.5, -2.21], "upper_half": [-6.5, -2.21]}, "after": {"whole_slab": [-6.96, -2.46], "upper_half": [-6.96, -1.78]}}, "HSE06": {"before": {"whole_slab": [-7.16, -2.02], "upper_half": [-7.16, -2.02]}, "after": {"whole_slab": [-7.65, -2.42], "upper_half": [-7.65, -1.51]}}}, "rise_of_the_vacuum_level_over_the_held_atoms'_potential": {"r²SCAN+rVV10": 0.42, "RPBE": 0.41, "rev-vdW-DF2": 0.4, "HSE06": 0.45}}, "other_structures": {"others_that_r²SCAN+rVV10_relaxed_to_within_0.01_to_0.2_eV_a_cell": 0, "some_with_other_sites_or_bonds (which needn't be the next lowest)": [{"r²SCAN+rVV10_energy_above_this_one_eV_a_cell": 1.25, "added_atoms": "6 F bonded to 1 Si. Broken bonds of the surface's own: 0."}]}, "structure": {"about": "Relaxed in r²SCAN+rVV10, in Cartesian Å, and without its 30 deepest atoms.", "cell": [[10.728, 0.0, 0.0], [0.593, 10.854, 0.0], [0.0, 0.0, 28.0]], "added": ["F 1.33 9.31 11.15", "F 9.72 10.61 10.71", "F 3.69 1.94 10.57", "F 10.80 3.52 9.95", "F 5.46 8.64 8.85", "F 10.84 4.47 7.64"], "others": ["F 2.97 10.75 12.39", "H 10.81 1.52 11.52", "Si 2.17 10.65 11.04", "F 7.62 9.34 11.00", "N 0.69 1.20 10.77", "F 5.71 10.78 10.74", "Si 8.52 9.99 9.90", "F 7.08 7.05 9.87", "F 8.21 2.92 9.82", "Si 4.06 0.59 9.81", "N 3.24 10.50 9.71", "Si 0.50 2.11 9.35", "H 8.93 5.24 9.26", "N 7.33 0.46 9.01", "N 9.02 8.71 8.88", "Si 8.30 1.86 8.64", "Si 8.02 7.32 8.63", "H 4.97 3.83 8.51", "N 8.89 5.88 8.48", "N 1.87 2.22 8.31", "Si 2.57 9.80 8.30", "N 4.64 1.06 8.26", "N 9.93 1.64 8.23", "N 0.88 10.04 8.17", "H 2.05 5.17 8.13", "N 3.05 8.13 8.11", "Si 10.35 8.93 7.77", "N 4.32 3.69 7.75", "Si 6.27 0.83 7.67", "Si 4.70 7.85 7.67", "Si 3.48 2.23 7.62", "N 11.08 7.38 7.58", "H 1.40 2.69 7.53", "Si 10.18 5.90 7.39", "N 7.29 2.22 7.30", "N 5.09 6.22 7.26", "N 2.36 5.58 7.26", "N 7.25 7.55 7.12", "Si 1.98 7.23 7.10", "Si 10.35 0.40 7.03", "Si 3.92 5.07 6.86", "N 3.09 10.46 6.82", "N 9.89 10.01 6.41", "N 7.01 10.63 6.31", "Si 6.49 6.21 6.23", "N 5.05 8.71 6.19", "Si 6.76 8.94 6.16", "N 3.02 2.18 5.96", "N 7.29 4.73 5.91", "Si 7.45 3.03 5.81", "N 9.81 5.97 5.77", "N 0.41 1.19 5.65", "Si 3.51 9.25 5.65", "Si 2.11 0.74 5.62", "N 2.37 7.85 5.54", "N 3.94 4.81 5.14", "N 9.09 3.27 4.99", "Si 8.70 4.95 4.91", "N 7.90 8.59 4.90", "N 6.38 2.14 4.84", "Si 9.29 9.66 4.78", "Si 2.89 3.43 4.77", "Si 6.70 0.46 4.71"]}, "run_times": ["r²SCAN+rVV10 relaxation of the starting surface in our DFT code, with other functionals' single points, 2 runs (95 atoms): 341 to 442 s each on 16 vCPUs (AMD EPYC, Intel Xeon 6975P-C).", "r²SCAN+rVV10 relaxations of a gas in our DFT code, with other functionals' single points, 5 runs (2 to 5 atoms): 56 to 1,851 s each on 8 vCPUs (AMD EPYC).", "relaxations with the treatment undone, on the learned potential PET-MAD-S (1.6): 133 s on 16 vCPUs (AMD EPYC 9755).", "HSE06 single points in our DFT code, from r²SCAN+rVV10's states, 2 runs (95 to 99 atoms): 28 to 52 s each on one H100.", "basin hopping on the learned potentials PET-MAD-XS and PET-MAD-S (1.6), 5 runs (99 atoms): 1,120 to 2,155 s each on 16 vCPUs (AMD EPYC, Intel Xeon).", "random changes to structures, with no calculation: 7 s on 4 vCPUs (Intel Xeon).", "relaxations with a learned potential, and not DFT, 4 runs (99 atoms): 1 to 22 s each on one shared H100.", "r²SCAN+rVV10 relaxations of a coverage's candidates in our DFT code, with other functionals' single points (99 atoms): 1,291 s on 16 vCPUs (Intel Xeon 6975P-C).", "r²SCAN+rVV10 relaxations of the surfaces that products leave behind, in our DFT code, with other functionals' single points (94 atoms): 577 s on 16 vCPUs (Intel Xeon Platinum 8375C)."]}